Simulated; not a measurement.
{"formula": "PdIn4", "space_group": "I4/mmm", "property": "electric field gradients and quadrupole couplings", "method": {"name": "r²SCAN", "program": "our DFT code", "known_error": "In our tests on 74 crystals, 83 quadrupole couplings of various elements lay typically 10% from the measured ones, and within 25% four times in five, though small ones can be far off."}, "notes": ["The gradients are for atoms at rest. Vzz is the tensor's principal value of largest size. A coupling is the size of eQVzz/h, for the isotope's tabulated quadrupole moment Q (Stone, IAEA, INDC(NDS)-0833, 2021).", "Spin–orbit coupling is left out, which can move the gradients at and beside In. In our tests it moved some heavy elements' by next to nothing, and Bi's in Bi₂Se₃ by over half.", "The gradient at Pd is what is left of large parts that cancel. In our repeats of gradients over 0.3 × 10²¹ V/m² that passed our other checks, our DFT code's and VASP's sizes differed by over a quarter at 3 of 36 sites of Pd and 12 of 55 of Pt."], "caution": "Some of these results are doubtful; see the notes after them.", "structure": {"cell": {"a": 4.443, "c": 12.443}, "sites": [["Pd", "2a", 0, 0, 0], ["In", "8g", 0, 0.5, 0.1315]], "relaxed_in": "r²SCAN", "starting_structure": "a calculated one from the Alexandria database"}, "values": {"sites": {"Pd": {"Vzz_1e21_V_per_m2": -0.54, "asymmetry": 0.0, "isotope": "105Pd", "quadrupole_coupling_size_MHz": 8.59, "highest_NQR_line_MHz": 2.58}, "In": {"Vzz_1e21_V_per_m2": 11.2, "asymmetry": 0.24, "Vzz_axis": "at right angles to c", "isotope": "115In", "quadrupole_coupling_size_MHz": 208, "highest_NQR_line_MHz": 34.6}}}, "ground_state": {"method": "r²SCAN", "program": "our DFT code", "energy_above_hull_meV_per_atom": 40, "magnetic_order": "none"}, "notes_on_the_results": {"notes": ["By Löwdin's projections, In's p orbital along the axis of Vzz holds 0.56 electrons, and the two across it 0.66 each on average. These counts move charge from anions to cations, so they compare only between sites with like neighbours, and to about 0.03 electron. In our tests an imbalance of under 0.2 electron followed the gradient poorly.", "At Pd, a coarser mesh of k-points may change the gradient by up to a quarter, or by 0.04 × 10²¹ V/m² where it is small.", "The remaining notes are on the crystal's structure and ground state.", "The crystal's relaxation began in space group Ccce with 10 atoms in the primitive cell, and ended within 0.03 Å of the higher symmetry of space group I4/mmm."]}, "run_times": {"this_property": ["Our DFT code, r²SCAN single point with electric field gradients, 2 runs (5 atoms): 14 s (3,200 k-points) and 17 s (1,600 k-points) on 4 vCPUs.", "Our DFT code, r²SCAN single point (5 atoms, 800 k-points): 9 s on 4 vCPUs (AMD EPYC).", "Together these used 2.7 vCPU-minutes."]}}